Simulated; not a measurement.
{"property": "XPS core-level shifts at a defect", "host": "Hf₀.₅Zr₀.₅O₂ in hafnia's polar orthorhombic form, with Hf and Zr in alternate (001) planes", "formula": "HfZrO4", "space_group": "Pc", "defect": "C on a site of O next to Sc on a site of Hf", "symbol": "C_O–Sc_Hf(-1)", "charge": -1, "series": ["Core-level shifts of C in Hf₀.₅Zr₀.₅O₂ in hafnia's polar orthorhombic form, with Hf and Zr in alternate (001) planes", "Core-level shifts of Sc in Hf₀.₅Zr₀.₅O₂ in hafnia's polar orthorhombic form, with Hf and Zr in alternate (001) planes", "Core-level shifts of the host's atoms around a guest on a site of O next to Sc on a site of Hf in Hf₀.₅Zr₀.₅O₂ in hafnia's polar orthorhombic form, with Hf and Zr in alternate (001) planes"], "method": "Every value is calculated by DFT, and not measured, in the plane-wave PAW program VASP 6.6.1. The cell has 144 sites, on a lattice from r²SCAN in our DFT code, with one mean-value k-point, a cutoff of 410 eV and the PAW files C, Hf_sv_GW, O, Sc_sv and Zr_sv. The start is the lowest state of this charge in an earlier search of many sites, shapes and spins, in r²SCAN and HSE06. Its relaxation is in the meta-GGA r²SCAN, as a closed shell. That state's bonds, charges and core levels are used to choose at most three atoms, within 5.5 Å of the defect. On that structure, r²SCAN, the screened hybrid HSE06 and the GGA PBEsol give each one's binding energy as the difference of two total energies (ΔSCF), without and with a whole core hole. Its electron leaves the cell, the valence electrons relax, and the atoms and the other core electrons are held. The hole has no spin, and there is no spin–orbit coupling. Such an energy holds a constant of the PAW file, so only its shift is given, from a reference in the same supercell. Our own code aligns each cell with the perfect one by its far atoms' core levels, and takes out the potential of a charged defect's images, as Kumagai and Oba's point charges (Phys. Rev. B 89, 195205) in the crystal's calculated static permittivity. Bader charges are from critic2, with the smooth valence density summed in the whole density's basins, so they can differ from all-electron ones. The warm-ups start from neutral atoms' density, which in a charged cell draws a harmless warning from VASP's mixer (BRMIX).", "definitions": "A positive shift is to a higher binding energy. It's that between two peaks of one sample, with one Fermi level, in the limit of few defects. A defect that moves the Fermi level also moves all the peaks together, which isn't counted. A charged defect's own potential is counted, with no screening by free carriers or by a nearby defect of the other sign. The initial-state part is from the Kohn–Sham core level in the ground state, and the screening part is the rest, which is negative where the electrons screen the hole better than at the reference. The final state is the one that an SCF with a closed shell reached, and there are no satellites, widths or intensities. Few atoms lie beside a dilute defect, so a shift doesn't show that its peak could be seen. A small v is a vacancy.", "lab_check": "This method missed its lab check, whose mark was a mean miss of 25%. On 36 shifts of a host's atom with one or two known bonds changed, r²SCAN's mean miss was 0.63 eV, or 56% of the measured shifts' mean size (59% in HSE06 and 52% in PBEsol). Of the 34 that were measured at 0.3 eV or more, it gave 33 the right sign and 1 almost no shift, but it gave the smaller shift of Si–H in silicon the wrong sign. All are lines of O, C, Si, Ge or As, so no metal's line was checked, and none was measured at a lone defect in a bulk crystal. They are of the same bond at a surface, at an interface or in a film, where its strain, screening and charge differ. Our shift was too large in 13 of the 14 where our defect was charged (mostly O–H), and too small in 15 of the 22 where it was neutral. On 6 shifts between two forms of a guest, mostly in heavily doped or implanted samples, r²SCAN's mean miss was 2.55 eV (89%), with every sign right. Most of that miss is from two shifts in SiO₂ between forms of opposite charge, which it made about 2.5 times too large.", "known_error": "In our tests in r²SCAN, a cell about twice as large moved 35 shifts at 16 charged defects by a mean 0.02 eV (1.5% of their mean size) and at most 0.08, and 12 shifts at 6 neutral ones by a mean 0.04 eV (6%) and at most 0.15, at a deep defect in silicon. A cutoff of 600 eV with harder PAW files for the light elements moved 20 shifts by a mean 0.01 eV (0.7%). Like atoms' core levels in the perfect cells differ by up to 0.04 eV, and mostly by under 0.01, so a shift of under 0.1 eV means little. Searching 61 defects again, with three times the random moves, found a lower state at 7 of their 183 stable charges (4%).", "lines": [{"line": "C 1s", "atom": "C1", "which": "the defect's own C", "neighbours_in_r²SCAN": "1 O at 1.53 Å, 2 Zr at 2.17 to 2.55 Å, 1 Hf at 2.19 Å and 1 Sc at 2.20 Å", "Bader_charge_in_r²SCAN_e": -0.97, "against": "the line of C_O(-2) in the same crystal", "shift_eV": {"r²SCAN": 2.45, "HSE06": 2.48, "PBEsol": 2.31}, "agreement_between_methods": "The three methods agree on the sign. They span 0.17 eV, or 7% of their mean size.", "parts_in_r²SCAN_eV": {"initial_state": 2.3, "screening": 0.15}, "alignment_and_images_included_in_r²SCAN_eV": 0.09, "reference_sites_in_r²SCAN": [{"neighbours": "2 Hf at 2.09 to 2.15 Å, 2 Zr at 2.10 to 2.13 Å and 3 O at 2.63 to 2.64 Å", "Bader_charge_e": -1.77}]}, {"line": "Sc 2p", "atom": "Sc2", "which": "the defect's own Sc", "neighbours_in_r²SCAN": "6 O at 2.07 to 2.27 Å and 1 C at 2.20 Å", "Bader_charge_in_r²SCAN_e": 2.01, "against": "the line of Sc_Hf(-1) in the same crystal", "shift_eV": {"r²SCAN": -1.06, "HSE06": -1.19, "PBEsol": -0.96}, "agreement_between_methods": "The three methods agree on the sign. They span 0.23 eV, or 21% of their mean size.", "parts_in_r²SCAN_eV": {"initial_state": -0.71, "screening": -0.35}, "alignment_and_images_included_in_r²SCAN_eV": 0.02, "reference_sites_in_r²SCAN": [{"neighbours": "7 O at 2.07 to 2.33 Å", "Bader_charge_e": 2.12}]}, {"line": "O 1s", "atom": "O3", "which": "the O whose bonds the defect changes most, or one of several such, which is on or near a site of its own, 1.5 Å from the nearest part of the defect", "neighbours_in_r²SCAN": "1 C at 1.53 Å, 1 Sc at 2.07 Å, 1 Zr at 2.11 Å and 1 Hf at 2.77 Å", "Bader_charge_in_r²SCAN_e": -1.2, "against": "the line of O on the same kind of site in the perfect crystal", "shift_eV": {"r²SCAN": 0.96, "HSE06": 0.92, "PBEsol": 0.97}, "shift_from_the_mean_line_of_all_its_sites_eV": {"r²SCAN": 0.74, "HSE06": 0.68, "PBEsol": 0.74}, "agreement_between_methods": "The three methods agree on the sign. They span 0.05 eV, or 5% of their mean size.", "parts_in_r²SCAN_eV": {"initial_state": 1.09, "screening": -0.13}, "alignment_and_images_included_in_r²SCAN_eV": -0.18, "reference_sites_in_r²SCAN": [{"share": 0.25, "neighbours": "2 Hf at 2.12 to 2.24 Å and 2 Zr at 2.15 to 2.26 Å", "Bader_charge_e": -1.34, "shift_from_the_mean_eV": 0.21}, {"share": 0.25, "neighbours": "2 Hf at 2.13 to 2.25 Å and 2 Zr at 2.13 to 2.26 Å", "Bader_charge_e": -1.34, "shift_from_the_mean_eV": 0.23}, {"is_this_atom's": true, "share": 0.25, "neighbours": "2 Hf at 2.04 to 2.13 Å and 1 Zr at 2.17 Å", "Bader_charge_e": -1.32, "shift_from_the_mean_eV": -0.22}, {"share": 0.25, "neighbours": "2 Zr at 2.04 to 2.16 Å and 1 Hf at 2.13 Å", "Bader_charge_e": -1.32, "shift_from_the_mean_eV": -0.22}]}], "structure_in_r²SCAN": {"shape": "One C lies 0.66 Å from a 3-fold site of O, with 1 O at 1.53 Å, 2 Zr at 2.17 to 2.55 Å, 1 Hf at 2.19 Å and 1 Sc at 2.20 Å. One Sc lies on a 7-fold site of Hf, with 6 O at 2.07 to 2.27 Å and 1 C at 2.20 Å. Those two atoms are 2.20 Å apart. The site of O that holds C is of kind 3 of 4, which has 2 Hf at 2.04 to 2.13 Å and 1 Zr at 2.17 Å in the perfect crystal.", "largest_force_eV_per_Å": 0.03, "triplet_above_the_closed_shell_at_this_structure_and_k_point_eV": 2.32, "nearest_and_most_shifted_atoms": {"columns": "atom, x, y and z (Å from the defect's middle), Bader charge (e), and initial-state shift (eV; C 1s, Hf 4f, O 1s, Sc 2p and Zr 3d) from its own site in the perfect crystal, or for one of the defect's own atoms from its reference", "rows": ["C1 0.596 -0.788 -0.488 -0.97 +2.30", "Sc2 -0.595 0.788 0.488 +2.01 -0.71", "O3 -0.890 -1.095 -0.318 -1.20 +1.09", "O4 -2.036 1.612 1.723 -1.33 -0.28", "O5 0.677 1.987 1.702 -1.34 -0.20", "O6 0.504 2.033 -0.861 -1.35 -0.33", "Zr7 1.536 0.425 -2.017 +2.49 -0.71", "Hf8 2.012 -2.212 0.392 +2.53 -0.51", "O9 -2.186 1.577 -0.873 -1.34 -0.20", "O10 -0.107 -0.370 2.378 -1.31 -0.39", "Zr11 -0.787 -2.142 -2.148 +2.62 -0.41", "O12 0.423 -3.357 -0.885 -1.32 -0.28", "O13 -0.079 -0.492 -3.086 -1.30 -0.24", "O14 3.617 -1.068 -0.366 -1.34 +0.14", "O15 2.597 -1.112 -2.951 -1.33 -0.26", "O16 0.636 -3.150 1.672 -1.34 -0.10", "Hf17 -0.586 0.579 -4.746 +2.65 -0.29", "O18 3.372 1.629 -3.485 -1.32 -0.40"]}, "references": {"C_O(-2)": "One C lies on a 4-fold site of O, with 2 Hf at 2.09 to 2.15 Å, 2 Zr at 2.10 to 2.13 Å and 3 O at 2.63 to 2.64 Å. The site of O that holds C is of kind 1 of 4, which has 2 Hf at 2.12 to 2.24 Å and 2 Zr at 2.15 to 2.26 Å in the perfect crystal.", "Sc_Hf(-1)": "One Sc lies on a 7-fold site of Hf, with 7 O at 2.07 to 2.33 Å."}, "primitive_cell_Å": ["0.0000 5.0511 0.0000", "-0.0077 0.0000 5.0781", "5.2654 0.0000 -0.0080"], "supercell_matrix": [[-2, 1, -1], [1, -2, -1], [-1, -2, 1]], "nearest_image_Å": 12.5}, "run_times": ["r²SCAN relaxation in VASP, with core levels and a triplet's single point, 3 runs (144 atoms): 953 to 1,570 s each on 16 vCPUs (AMD EPYC, Intel Xeon).", "r²SCAN relaxation of the perfect cell in VASP, with core levels (144 atoms): 748 s on 16 vCPUs (AMD EPYC).", "r²SCAN single point in VASP, and its Bader charges in critic2, 4 runs (144 atoms): 243 to 341 s each on 16 vCPUs (AMD EPYC, Intel Xeon).", "r²SCAN single points without a core hole and with each, in VASP, from a semilocal warm-up, 4 runs (144 atoms): 526 to 1,204 s each on 16 vCPUs (AMD EPYC).", "HSE06 single point without a core hole, in VASP, from a semilocal warm-up, 4 runs (144 atoms): 1,276 to 2,204 s each on 16 vCPUs (AMD EPYC).", "HSE06 single point with a core hole, in VASP, from a semilocal warm-up, 9 runs (144 atoms): 953 to 1,742 s each on 16 vCPUs (AMD EPYC, Intel Xeon).", "PBEsol single points without a core hole and with each, in VASP, from a semilocal warm-up, 4 runs (144 atoms): 320 to 1,155 s each on 16 vCPUs (AMD EPYC, Intel Xeon).", "PBEsol single point without a core hole, in VASP, from a semilocal warm-up (144 atoms): 122 s on 16 vCPUs (AMD EPYC)."]}